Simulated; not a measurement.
{"property": "XPS core-level shifts at a defect", "host": "β-Ga₂O₃", "formula": "Ga2O3", "space_group": "C2/m", "defect": "Rh on a site of Ga", "symbol": "Rh_Ga(0)", "charge": 0, "series": ["Core-level shifts of the host's atoms around a guest on a site of Ga in β-Ga₂O₃"], "method": "Every value is calculated by DFT, and not measured, in the plane-wave PAW program VASP 6.6.1. The cell has 170 sites, on a lattice from r²SCAN in our DFT code, with one mean-value k-point, a cutoff of 410 eV, a finer grid for the density than usual and the PAW files Ga_d_GW, O and Rh_pv. The start is the lowest state of this charge in an earlier search of many sites, shapes and spins, in r²SCAN and HSE06. Its relaxation is in the meta-GGA r²SCAN, as a closed shell. That state's bonds, charges and core levels are used to choose at most three atoms, within 5.5 Å of the defect. On that structure, r²SCAN, the screened hybrid HSE06 and the GGA PBEsol give each one's binding energy as the difference of two total energies (ΔSCF), without and with a whole core hole. Its electron leaves the cell, the valence electrons relax, and the atoms and the other core electrons are held. The hole has no spin, and there is no spin–orbit coupling. Such an energy holds a constant of the PAW file, so only its shift is given, from a reference in the same supercell. Our own code aligns each cell with the perfect one by its far atoms' core levels, and takes out the potential of a charged defect's images, as Kumagai and Oba's point charges (Phys. Rev. B 89, 195205) in the crystal's calculated static permittivity. Bader charges are from critic2, with the smooth valence density summed in the whole density's basins, so they can differ from all-electron ones. The warm-ups start from neutral atoms' density, which in a charged cell draws a harmless warning from VASP's mixer (BRMIX).", "definitions": "A positive shift is to a higher binding energy. It's that between two peaks of one sample, with one Fermi level, in the limit of few defects. A defect that moves the Fermi level also moves all the peaks together, which isn't counted. A charged defect's own potential is counted, with no screening by free carriers or by a nearby defect of the other sign. The initial-state part is from the Kohn–Sham core level in the ground state, and the screening part is the rest, which is negative where the electrons screen the hole better than at the reference. The final state is the one that an SCF with a closed shell reached, and there are no satellites, widths or intensities. Few atoms lie beside a dilute defect, so a shift doesn't show that its peak could be seen. A small v is a vacancy.", "lab_check": "This method missed its lab check, whose mark was a mean miss of 25%. On 36 shifts of a host's atom with one or two known bonds changed, r²SCAN's mean miss was 0.63 eV, or 56% of the measured shifts' mean size (59% in HSE06 and 52% in PBEsol). Of the 34 that were measured at 0.3 eV or more, it gave 33 the right sign and 1 almost no shift, but it gave the smaller shift of Si–H in silicon the wrong sign. All are lines of O, C, Si, Ge or As, so no metal's line was checked, and none was measured at a lone defect in a bulk crystal. They are of the same bond at a surface, at an interface or in a film, where its strain, screening and charge differ. Our shift was too large in 13 of the 14 where our defect was charged (mostly O–H), and too small in 15 of the 22 where it was neutral. On 6 shifts between two forms of a guest, mostly in heavily doped or implanted samples, r²SCAN's mean miss was 2.55 eV (89%), with every sign right. Most of that miss is from two shifts in SiO₂ between forms of opposite charge, which it made about 2.5 times too large.", "known_error": "In our tests in r²SCAN, a cell about twice as large moved 35 shifts at 16 charged defects by a mean 0.02 eV (1.5% of their mean size) and at most 0.08, and 12 shifts at 6 neutral ones by a mean 0.04 eV (6%) and at most 0.15, at a deep defect in silicon. A cutoff of 600 eV with harder PAW files for the light elements moved 20 shifts by a mean 0.01 eV (0.7%). Like atoms' core levels in the perfect cells differ by up to 0.04 eV, and mostly by under 0.01, so a shift of under 0.1 eV means little. Searching 47 defects again, with three times the random moves, found a state that was over 0.1 eV lower at 5 of their 154 stable charges (3%), all in oxides.", "notes": ["Rh's own line isn't given, as this defect is the reference for Rh's other forms in this crystal."], "lines": [{"line": "O 1s", "atom": "O3", "which": "the O whose bonds the defect changes most, or one of several such, which is on or near a site of its own, 2.0 Å from the nearest part of the defect", "neighbours_in_r²SCAN": "3 Ga at 1.87 to 2.08 Å and 1 Rh at 2.02 Å", "Bader_charge_in_r²SCAN_e": -1.2, "against": "the line of O on the same kind of site in the perfect crystal", "shift_eV": {"r²SCAN": 0.12, "HSE06": 0.15, "PBEsol": 0.17}, "shift_from_the_mean_line_of_all_its_sites_eV": {"r²SCAN": 0.23, "HSE06": 0.25, "PBEsol": 0.28}, "agreement_between_methods": "The three methods agree on the sign. They span 0.05 eV, or 34% of their mean size.", "parts_in_r²SCAN_eV": {"initial_state": 0.33, "screening": -0.21}, "alignment_and_images_included_in_r²SCAN_eV": 0.03, "reference_sites_in_r²SCAN": [{"is_this_atom's": true, "share": 0.33, "neighbours": "4 Ga at 1.87 to 2.08 Å", "Bader_charge_e": -1.31, "shift_from_the_mean_eV": 0.1}, {"share": 0.33, "neighbours": "3 Ga at 1.84 to 1.94 Å", "Bader_charge_e": -1.3, "shift_from_the_mean_eV": 0.12}, {"share": 0.33, "neighbours": "3 Ga at 1.84 to 1.94 Å", "Bader_charge_e": -1.3, "shift_from_the_mean_eV": -0.22}]}, {"line": "Ga 2p", "atom": "Ga15", "which": "of the Ga at and around the defect, the one with the largest initial-state shift, which is on or near a site of its own, 3.4 Å from the nearest part of the defect", "neighbours_in_r²SCAN": "4 O at 1.83 to 1.87 Å", "Bader_charge_in_r²SCAN_e": 1.91, "against": "the line of Ga on the same kind of site in the perfect crystal", "shift_eV": {"r²SCAN": -0.11, "HSE06": -0.1, "PBEsol": -0.11}, "shift_from_the_mean_line_of_all_its_sites_eV": {"r²SCAN": -0.07, "HSE06": -0.06, "PBEsol": -0.04}, "agreement_between_methods": "The three methods don't settle the sign, as at least one is within 0.1 eV of zero. They span 0.01 eV, or 9% of their mean size.", "parts_in_r²SCAN_eV": {"initial_state": -0.08, "screening": -0.03}, "alignment_and_images_included_in_r²SCAN_eV": 0.03, "reference_sites_in_r²SCAN": [{"is_this_atom's": true, "share": 0.5, "neighbours": "4 O at 1.84 to 1.87 Å", "Bader_charge_e": 1.91, "shift_from_the_mean_eV": 0.04}, {"share": 0.5, "neighbours": "6 O at 1.94 to 2.08 Å", "Bader_charge_e": 2.0, "shift_from_the_mean_eV": -0.04}]}], "structure_in_r²SCAN": {"shape": "One Rh lies on a 6-fold site of Ga, with 6 O at 2.02 to 2.06 Å. The site of Ga that holds Rh is of kind 2 of 2, which has 6 O at 1.94 to 2.07 Å in the perfect crystal.", "largest_force_eV_per_Å": 0.03, "nearest_and_most_shifted_atoms": {"columns": "atom, x, y and z (Å from the defect's middle), Bader charge (e), and initial-state shift (eV; Ga 2p and O 1s) from its own site in the perfect crystal, or for one of the defect's own atoms from its reference", "rows": ["Rh1 0.000 0.000 0.000 +1.38 –", "O2 -1.966 0.001 -0.472 -1.21 -0.01", "O3 1.920 0.001 0.635 -1.20 +0.33", "O4 0.367 1.564 -1.243 -1.19 +0.17", "O5 0.367 -1.565 -1.242 -1.19 +0.17", "O6 -0.165 1.566 1.335 -1.21 +0.32", "O7 -0.164 -1.567 1.334 -1.22 +0.32", "Ga8 -0.011 3.064 -0.081 +1.99 -0.06", "Ga9 -0.011 -3.065 -0.081 +1.99 -0.06", "Ga10 1.730 1.533 2.024 +1.99 +0.01", "Ga11 1.732 -1.531 2.024 +1.99 +0.01", "Ga12 3.218 0.001 -0.712 +1.91 +0.01", "Ga13 -0.132 -1.516 -3.008 +1.91 -0.01", "Ga14 -0.131 1.517 -3.009 +1.91 -0.01", "Ga15 -2.927 -1.533 -0.715 +1.91 -0.08", "Ga16 -2.928 1.535 -0.715 +1.91 -0.07", "O17 -2.498 -0.001 2.308 -1.29 +0.08"]}, "primitive_cell_Å": ["0.0000 3.0398 0.0000", "-1.3888 0.0000 5.6410", "6.1283 -1.5199 0.0022"], "supercell_matrix": [[-2, -2, -1], [-4, 1, 0], [1, -1, -2]], "nearest_image_Å": 12.6}, "run_times": ["r²SCAN relaxation in VASP, with core levels and a triplet's single point (170 atoms): 1,544 s on 16 vCPUs (AMD EPYC).", "r²SCAN relaxation of the perfect cell in VASP, with core levels (170 atoms): 1,010 s on 16 vCPUs (AMD EPYC).", "r²SCAN single point in VASP, and its Bader charges in critic2, 2 runs (170 atoms): 455 to 614 s each on 16 vCPUs (AMD EPYC).", "r²SCAN single points without a core hole and with each, in VASP, from a semilocal warm-up, 3 runs (170 atoms): 1,370 to 2,180 s each on 16 vCPUs (AMD EPYC).", "HSE06 single point without a core hole, in VASP, from a semilocal warm-up, 2 runs (170 atoms): 2,408 to 2,925 s each on 16 vCPUs (AMD EPYC).", "HSE06 single point with a core hole, in VASP, from a semilocal warm-up, 7 runs (170 atoms): 2,048 to 3,051 s each on 16 vCPUs (AMD EPYC, Intel Xeon).", "PBEsol single points without a core hole and with each, in VASP, from a semilocal warm-up, 3 runs (170 atoms): 679 to 1,023 s each on 16 vCPUs (AMD EPYC).", "PBEsol single point without a core hole, in VASP, from a semilocal warm-up (170 atoms): 371 s on 16 vCPUs (AMD EPYC)."]}